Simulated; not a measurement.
{"formula": "BaBiO2(NO3)", "space_group": "Cm", "property": "infrared spectrum", "method": {"name": "r²SCAN, from the harmonic vibrations at Γ and the Born charges", "program": "dft", "known_error": "In our tests of r²SCAN on 200 measured infrared and Raman lines of 41 crystals, half of the frequencies were within 1.6% and nine in ten within 7%, soft ones worst, but no intensity was compared with a measurement."}, "notes": ["By symmetry, the optical modes are 24A′ + 21A″, seen in both Raman and infrared spectra.", "Only a few kinds of bond are examined in naming a mode's motion, so it may also stretch others.", "The lines are at their harmonic, transverse frequencies. Stability away from Γ wasn't calculated. Intensities are areas, averaged over directions and for a mole of the formula as it's written. A relative one has the largest as 100. Brackets give the direction of the field that is absorbed. Only the main shares of the kinetic energy are given.", "r²SCAN can greatly overstate the polar distortion of a salt of Pb or Bi, and the frequencies and the static permittivity may then be well off.", "The values leave out spin–orbit coupling."], "caution": "Some of these results are doubtful; see the notes after them.", "values": {"infrared_active_lines": 45, "strongest_line_cm-1": 1419, "its_intensity_km_per_mol": 1358, "total_intensity_km_per_mol": 5132, "highest_polar_longitudinal_frequency_cm-1": 1478, "lines": [{"frequency_cm-1": 15, "symmetry": "A″ (∥ b)", "relative_intensity": 0, "raman_active": true, "kinetic_energy": "O 91%", "motion": "turns NO₃ groups"}, {"frequency_cm-1": 34, "symmetry": "A″ (∥ b)", "relative_intensity": 0, "raman_active": true, "kinetic_energy": "O 90%", "motion": "turns NO₃ groups"}, {"frequency_cm-1": 68, "symmetry": "A′ (⊥ b)", "relative_intensity": 2, "raman_active": true, "kinetic_energy": "O 64%, N 16%", "motion": "shifts NO₃ groups"}, {"frequency_cm-1": 70, "symmetry": "A′ (⊥ b)", "relative_intensity": 1, "raman_active": true, "kinetic_energy": "O 47%, Bi 31%"}, {"frequency_cm-1": 77, "symmetry": "A″ (∥ b)", "relative_intensity": 0, "raman_active": true, "kinetic_energy": "Bi 64%, Ba 22%"}, {"frequency_cm-1": 91, "symmetry": "A″ (∥ b)", "relative_intensity": 0, "raman_active": true, "kinetic_energy": "Ba 58%, Bi 30%"}, {"frequency_cm-1": 91, "symmetry": "A′ (⊥ b)", "relative_intensity": 2, "raman_active": true, "kinetic_energy": "Ba 43%, O 40%"}, {"frequency_cm-1": 96, "symmetry": "A″ (∥ b)", "relative_intensity": 0, "raman_active": true, "kinetic_energy": "Ba 46%, Bi 39%"}, {"frequency_cm-1": 97, "symmetry": "A″ (∥ b)", "relative_intensity": 0, "raman_active": true, "kinetic_energy": "Ba 80%, Bi 16%"}, {"frequency_cm-1": 106, "symmetry": "A′ (⊥ b)", "relative_intensity": 0, "raman_active": true, "kinetic_energy": "O 72%"}, {"frequency_cm-1": 114, "symmetry": "A″ (∥ b)", "relative_intensity": 1, "raman_active": true, "kinetic_energy": "O 75%, Ba 18%", "motion": "turns NO₃ groups"}, {"frequency_cm-1": 122, "symmetry": "A′ (⊥ b)", "relative_intensity": 0, "raman_active": true, "kinetic_energy": "Ba 66%, Bi 23%"}, {"frequency_cm-1": 128, "symmetry": "A′ (⊥ b)", "relative_intensity": 2, "raman_active": true, "kinetic_energy": "O 70%"}, {"frequency_cm-1": 134, "symmetry": "A′ (⊥ b)", "relative_intensity": 7, "raman_active": true, "kinetic_energy": "Ba 56%, Bi 21%, O 19%"}, {"frequency_cm-1": 138, "symmetry": "A″ (∥ b)", "relative_intensity": 0, "raman_active": true, "kinetic_energy": "O 93%", "motion": "turns NO₃ groups"}, {"frequency_cm-1": 140, "symmetry": "A′ (⊥ b)", "relative_intensity": 0, "raman_active": true, "kinetic_energy": "O 87%", "motion": "turns NO₃ groups"}, {"frequency_cm-1": 148, "symmetry": "A″ (∥ b)", "relative_intensity": 4, "raman_active": true, "kinetic_energy": "O 75%"}, {"frequency_cm-1": 154, "symmetry": "A″ (∥ b)", "relative_intensity": 1, "raman_active": true, "kinetic_energy": "O 89%", "motion": "turns NO₃ groups"}, {"frequency_cm-1": 158, "symmetry": "A′ (⊥ b)", "relative_intensity": 0, "raman_active": true, "kinetic_energy": "Bi 59%, O 22%, Ba 17%"}, {"frequency_cm-1": 169, "symmetry": "A′ (⊥ b)", "relative_intensity": 0, "raman_active": true, "kinetic_energy": "O 73%"}, {"frequency_cm-1": 173, "symmetry": "A″ (∥ b)", "relative_intensity": 0, "raman_active": true, "kinetic_energy": "Bi 86%"}, {"frequency_cm-1": 185, "symmetry": "A′ (⊥ b)", "relative_intensity": 0, "raman_active": true, "kinetic_energy": "O 98%"}, {"frequency_cm-1": 228, "symmetry": "A′ (⊥ b)", "relative_intensity": 0, "raman_active": true, "kinetic_energy": "O 95%"}, {"frequency_cm-1": 248, "symmetry": "A″ (∥ b)", "relative_intensity": 0, "raman_active": true, "kinetic_energy": "O 94%"}, {"frequency_cm-1": 290, "symmetry": "A′ (⊥ b)", "relative_intensity": 96, "raman_active": true, "kinetic_energy": "O 92%", "motion": "stretches Bi–O"}, {"frequency_cm-1": 325, "symmetry": "A″ (∥ b)", "relative_intensity": 0, "raman_active": true, "kinetic_energy": "O 100%", "motion": "stretches Bi–O"}, {"frequency_cm-1": 370, "symmetry": "A′ (⊥ b)", "relative_intensity": 48, "raman_active": true, "kinetic_energy": "O 87%", "motion": "stretches Bi–O"}, {"frequency_cm-1": 390, "symmetry": "A″ (∥ b)", "relative_intensity": 16, "raman_active": true, "kinetic_energy": "O 95%"}, {"frequency_cm-1": 401, "symmetry": "A′ (⊥ b)", "relative_intensity": 0, "raman_active": true, "kinetic_energy": "O 100%", "motion": "stretches Bi–O"}, {"frequency_cm-1": 425, "symmetry": "A″ (∥ b)", "relative_intensity": 0, "raman_active": true, "kinetic_energy": "O 99%", "motion": "stretches Bi–O"}, {"frequency_cm-1": 471, "symmetry": "A″ (∥ b)", "relative_intensity": 0, "raman_active": true, "kinetic_energy": "O 99%", "motion": "stretches Bi–O"}, {"frequency_cm-1": 536, "symmetry": "A′ (⊥ b)", "relative_intensity": 0, "raman_active": true, "kinetic_energy": "O 99%", "motion": "stretches Bi–O"}, {"frequency_cm-1": 559, "symmetry": "A″ (∥ b)", "relative_intensity": 12, "raman_active": true, "kinetic_energy": "O 96%", "motion": "stretches Bi–O"}, {"frequency_cm-1": 707, "symmetry": "A′ (⊥ b)", "relative_intensity": 0, "raman_active": true, "kinetic_energy": "O 93%", "motion": "bends NO₃ groups"}, {"frequency_cm-1": 715, "symmetry": "A′ (⊥ b)", "relative_intensity": 0, "raman_active": true, "kinetic_energy": "O 93%", "motion": "bends NO₃ groups"}, {"frequency_cm-1": 732, "symmetry": "A″ (∥ b)", "relative_intensity": 0, "raman_active": true, "kinetic_energy": "O 93%", "motion": "bends NO₃ groups"}, {"frequency_cm-1": 733, "symmetry": "A″ (∥ b)", "relative_intensity": 0, "raman_active": true, "kinetic_energy": "O 93%", "motion": "bends NO₃ groups"}, {"frequency_cm-1": 822, "symmetry": "A′ (⊥ b)", "relative_intensity": 0, "raman_active": true, "kinetic_energy": "N 77%, O 23%", "motion": "bends NO₃ groups"}, {"frequency_cm-1": 825, "symmetry": "A′ (⊥ b)", "relative_intensity": 0, "raman_active": true, "kinetic_energy": "N 77%, O 23%", "motion": "bends NO₃ groups"}, {"frequency_cm-1": 1081, "symmetry": "A′ (⊥ b)", "relative_intensity": 0, "raman_active": true, "kinetic_energy": "O 100%", "motion": "stretches N–O symmetrically"}, {"frequency_cm-1": 1083, "symmetry": "A′ (⊥ b)", "relative_intensity": 0, "raman_active": true, "kinetic_energy": "O 100%", "motion": "stretches N–O symmetrically"}, {"frequency_cm-1": 1363, "symmetry": "A′ (⊥ b)", "relative_intensity": 39, "raman_active": true, "kinetic_energy": "N 71%, O 29%", "motion": "stretches N–O antisymmetrically"}, {"frequency_cm-1": 1385, "symmetry": "A′ (⊥ b)", "relative_intensity": 31, "raman_active": true, "kinetic_energy": "N 71%, O 29%", "motion": "stretches N–O antisymmetrically"}, {"frequency_cm-1": 1386, "symmetry": "A″ (∥ b)", "relative_intensity": 10, "raman_active": true, "kinetic_energy": "N 71%, O 29%", "motion": "stretches N–O antisymmetrically"}, {"frequency_cm-1": 1419, "symmetry": "A″ (∥ b)", "relative_intensity": 100, "raman_active": true, "kinetic_energy": "N 71%, O 29%", "motion": "stretches N–O antisymmetrically"}]}, "structure": {"cell": {"a": 5.741, "b": 15.434, "c": 6.007, "beta": 90.62}, "sites": [["Ba", "4b", 0, 0.1521, 0], ["Bi", "4b", -0.0065, 0.3138, 0.4985], ["N", "2a", 0.4594, 0, 0.0297], ["N", "2a", 0.9763, 0, 0.5332], ["O", "2a", 0.0717, 0, 0.7238], ["O", "2a", 0.2788, 0, 0.1454], ["O", "4b", 0.0472, 0.4293, 0.972], ["O", "4b", 0.2421, 0.2496, 0.7216], ["O", "4b", 0.2443, 0.2515, 0.2758], ["O", "4b", 0.4291, 0.4295, 0.4418]], "relaxed_in": "r²SCAN", "starting_structure": "a calculated one from the Alexandria database"}, "ground_state": {"method": "r²SCAN", "program": "dft", "energy_above_hull_meV_per_atom": 0, "magnetic_order": "none"}, "notes_on_the_results": {"notes": ["The second strongest line, at 290 cm⁻¹, is 96% as strong as the strongest, so a small error could make them change places.", "The Born charges, as means over directions and each element's atoms, are 2.80 for Ba, 3.26 for Bi, 2.16 for N and −1.64 for O. A line's dipole needn't follow from the mean Born charges, since their principal values run from 2.13 to 4.90 for Bi, from 0.00 to 3.68 for N and from −3.19 to −0.40 for O.", "The polar mode at 15 cm⁻¹ is so soft that a small error in the forces would move it far.", "The lowest vibration at Γ, at 15 cm⁻¹, is too near zero to tell whether the crystal would distort.", "The stiffness against its softest strain is too small, or too uncertain, to tell whether the structure is mechanically stable.", "The remaining notes are on the crystal's structure and ground state.", "Without spin–orbit coupling, a wide gap in r²SCAN of an oxide of Bi is typically within about 10% of the measured edge of absorption."]}, "run_times": {"this_property": ["r²SCAN DFPT Γ-point phonons, permittivity and Born charges with their ground state (16 atoms, 60 k-points, further k-points of its own for the field's response): 48 s on 16 vCPUs (AMD EPYC)."]}}